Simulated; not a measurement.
{"formula": "VMo2O6", "space_group": "P4_2/mnm", "property": "relaxed structure and formation energy", "method": {"name": "r²SCAN+U (U = 1 eV on V and 2.7 eV on Mo)", "program": "dft", "known_error": "On oxides and halides with a U in our tests, it missed measured formation enthalpies by 0.03 eV per atom and volumes by 1% on average. Its competing phases and elements may have used any of our builds. Put on one zero, their energies agreed within 0.13 meV per atom in nine of ten, but about one magnetic run in fifty ended in another state."}, "notes": ["A learned potential took the relaxation's first steps, and DFT finished it. No distortion of lower symmetry was looked for, except any that an order of spins or orbitals brings, so the crystal may be unstable against one.", "The hull is built from a list of measured and predicted phases of these elements, in the same method. Most of those were relaxed by a learned potential and then loosely by DFT, which in a few left the potential's cell as it was.", "The energies of the metals with a U, and of O₂, F₂ and Cl₂, each have a shift that is fitted to measured formation enthalpies.", "A label such as O1 counts that element's sites, in the structure's order.", "The formation energy is relative to V's fitted energy, Mo's fitted energy and O₂'s fitted energy.", "Our list of phases has no other structure of this formula, so none was compared.", "r²SCAN+U can choose the wrong magnetic order, or give one to a crystal that really has none.", "A U can give moments to a compound with one d electron that really has none, as it does the metal SrVO₃, and VO₂, whose ions really pair."], "caution": "Some of these results are doubtful; see the notes after them.", "structure": {"cell": {"a": 4.587, "c": 9.382}, "sites": [["V", "2a", 0, 0, 0], ["Mo", "4e", 0, 0, 0.333], ["O", "4f", 0.2933, 0.2933, 0], ["O", "8j", 0.3047, 0.3047, 0.3365]], "relaxed_in": "r²SCAN+U (U = 1 eV on V and 2.7 eV on Mo)", "before_relaxation": {"source": "a calculated one from the Alexandria database", "space_group": "P4_2/mnm", "cell": {"a": 4.671, "c": 9.527}, "sites": [["V", "2a", 0, 0, 0], ["Mo", "4e", 0, 0, 0.3334], ["O", "4f", 0.2903, 0.2903, 0], ["O", "8j", 0.3048, 0.3048, 0.3368]]}}, "values": {"formation_energy_eV_per_atom": -2.176, "energy_above_hull_meV_per_atom": 14, "band_gap_eV": 0.0, "states_at_fermi_level_per_eV_per_atom": 0.2, "unenhanced_sommerfeld_coefficient_mJ_per_K2_per_mol_of_atoms": 0.46, "density_g_per_cm3": 5.7, "volume_Å3_per_atom": 10.97, "magnetic_order": "ferromagnetic", "kind_of_order_is_decided_in_this_method": true, "net_moment_μB_per_formula_unit": 5.0, "dimensions_of_bonding": 3, "is_polar": false, "nearest_neighbours_Å": {"V–O": 1.9, "Mo–O": 1.98}, "neighbours": {"V": "6 O (2 at 1.90 and 4 at 1.99 Å) [VO₆ octahedron, angles 79 to 101°]", "Mo": "6 O (2 at 1.98, 2 at 2.03 and 2 at 2.06 Å) [MoO₆ octahedron, angles 77 to 101°]", "O1": "1 V at 1.90 Å and 2 Mo at 2.06 Å", "O2": "2 Mo at 1.98 and 2.03 Å and 1 V at 1.99 Å"}, "shortest_distances_of_other_pairs_Å": {"V–Mo": 3.12, "Mo–Mo": 3.13}, "lowest_mixture_of_other_formulas": [{"formula": "MoO2", "space_group": "P4_2/mnm", "share_of_atoms": 0.667, "formation_energy_eV_per_atom": -2.052, "structure_is_from": "the Materials Project"}, {"formula": "VO2", "space_group": "P2_1/c", "share_of_atoms": 0.333, "formation_energy_eV_per_atom": -2.465, "structure_is_from": "our own calculations"}], "energy_above_that_mixture_meV_per_atom": 14}, "notes_on_the_results": {"notes": ["The states at the Fermi level are averaged over about 0.1 eV. Its bands overlap so little that this average may be what gives it most of them, so they and the Sommerfeld coefficient are only rough.", "Through its 6 O, V shares edges with 2 Mo, and corners with 8 Mo. Through its 6 O, Mo shares edges with 1 V and 1 Mo, and corners with 4 V and 4 Mo (Mo–O–Mo 128°).", "The relaxed crystal is itself among the listed phases, one from Alexandria.", "The gap depends on the magnetic order: on the k-points of the final runs in r²SCAN+U, an order with opposed spins at +17.0 meV per V or Mo atom has a gap of about 0.4 eV, where the given order has none.", "Occupations of the d shells' natural orbitals, out of 1 for each spin, with U = 2.7 eV on Mo and 1 eV on V: V, majority 0.98, 0.40, 0.36, 0.30, 0.29 and minority 0.27, 0.24, 0.12 × 2, 0.07; Mo, majority 0.97, 0.84, 0.46, 0.38, 0.35 and minority 0.32, 0.31, 0.18, 0.16, 0.11.", "The electrons with a U may settle in several states, and this is the lowest that a search found in this cell.", "It has no gap, as the valence and conduction bands overlap, by at least 0.18 eV.", "A U works against bonds between atoms of Mo or W, and favours moments in their place. In our tests the U stretched the Mo–Mo pairs of four halides 0.6 to 0.7 Å beyond their measured lengths, which r²SCAN alone missed by 0.2 to 0.3. It stretched two other crystals' by 0.2, and left several as they were. In this crystal, atoms of Mo or W have moments, and their polyhedra share edges or faces. Not all such neighbours really bond. But if these do, their moments, their couplings and the gap may be false, and a form with shorter bonds may be more stable. An oxide may also seem much more stable than it is: of 36 with such moments, the U lowered the energy above the hull in 28, and by over 100 meV per atom in 11.", "The crystal comes out as a metal with its U, which suits insulators: a U favours moments, and an order of charges or orbitals that would open a gap can be missed."]}, "run_times": {"relaxation_and_ground_state": ["The learned potential PET-OMat, first guess at the structure, which DFT may not use (18 atoms): 8 s on 4 vCPUs (Intel Xeon).", "r²SCAN+U single point, 27 runs: from 8 s (18 atoms, 32 k-points, spin-polarised, light settings) to 2.5 min (36 atoms, 75 k-points, spin-polarised, light settings) on 4 vCPUs, summing to 18 min.", "r²SCAN+U single point, 2 runs (spin-polarised): 14 s (36 atoms, 64 k-points, light settings) and 38 s (18 atoms, 192 k-points) on 16 vCPUs.", "r²SCAN+U search for the lowest filling of the orbitals, 3 runs (18 atoms, spin-polarised, light settings): from 6 s (16 k-points) to 5.4 min (18 k-points) on 4 vCPUs, summing to 7.9 min.", "r²SCAN+U relaxation, 4 runs (spin-polarised): from 43 s (18 atoms, 192 k-points, 5 steps) to 82 s (36 atoms, 50 k-points, 6 steps) on 4 vCPUs, summing to 3.7 min.", "r²SCAN+U relaxation (18 atoms, 100 k-points, spin-polarised, 7 steps): 26 s on 16 vCPUs (AMD EPYC).", "r²SCAN+U single point, 4 runs (18 atoms, 75 k-points, spin-polarised): 18 to 52 s each on 4 vCPUs (AMD EPYC), summing to 1.9 min.", "r²SCAN+U relaxation (18 atoms, 192 k-points, spin-polarised, 9 steps): 44 s on 16 vCPUs (AMD EPYC).", "r²SCAN+U single point with band energies, 4 runs (18 atoms, 432 k-points, spin-polarised): from 32 s (bands at 12 k-points) to 62 s (bands at 35 k-points) on 4 vCPUs, summing to 3.1 min.", "r²SCAN+U single point with band energies (18 atoms, 432 k-points, bands at 366 k-points, spin-polarised): 4 s on one H100 GPU.", "Together these used 2.8 vCPU-hours and 4 s of an H100."]}}